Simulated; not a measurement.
{"material": "amorphous SiO₂/largely crystalline HfO₂ with an oxide layer of 50% Ca and 50% Mg, at 10.9×10¹⁴ cations/cm²", "family": "thinner and thicker dipole layers between amorphous silica and largely crystalline hafnia", "design": {"dopant": "Ca", "codopant": "Mg", "share": 50, "cations": 12}, "added_cations_1e14_per_cm2": {"Ca": 5.44, "Mg": 5.44}, "method": "Learned potentials made this structure. NEP89 quenched the two films, and PET-MAD relaxed them, and then, with every mass set to 25 u, melted the middle of the stack at 5000 K, held it at 3200 K for 4.5 ps, cooled it to 1400 K in 9 ps and then to 100 K, and relaxed it. r²SCAN at 500 eV (PAW, Γ point, dipole correction) then relaxed it for up to 12 steps, towards 0.12 eV/Å. Atoms tagged 0 stayed where the potentials put them, and those tagged 2 moved as one body. The undoped stacks' and crystalline oxides' values were calculated beforehand in the DFT code, with the same PAW files. A threshold shift is the vacuum step of a blank, which is the same stack with a layer of HfO₂, less this stack's. The blank's layer has as many cations as this one. What HSE06 adds to the blank is taken from a blank with eight. No cell was tested for whether bonds still join the silica to the hafnia.", "check_against_measurements": "At this dose the method failed its check. With La, Al and Y, mean shifts from the blank were 0.37 V off, where predicting no shift gives 0.29, though the three came out in the measured order. From the stack with no layer, which wasn't the check's zero, they were 0.20 V off. The measured values were interpolated or scaled from other doses, and the other elements and quantities are unchecked at this one. No measured shift was compared for Ca. Measured with Mg alone, in other stacks: −0.2 V (Ritzenthaler et al., ICICDT 2015) and −0.5 V (Sato et al., VLSI Symposium 2008), both at unknown doses.", "limits": "There is no silicon channel, gate metal or fixed charge, and the layer was put at the interface by hand. The potentials have no explicit long-range electrostatics. PET-MAD's energies favour large dipoles more than r²SCAN's do, so it probably exaggerates differences between layers. The slab's free faces can set its gap. The melt's height is fixed by an assumed volume for each oxide, which the added thickness mostly repeats.", "note": "This is one small glass. Its step scatters from glass to glass by 0.6 to 1.2 V, depending on the layer, so only the mean of many is a prediction. A state's shares are as the DFT code divides it among the atoms, and another division would give other shares.", "zero_of_the_shifts": "The blank only adds HfO₂ to HfO₂, which should shift nothing, yet its vacuum step lies 0.41 ± 0.05 V from that of the stack with no layer, for an unknown cause. So the zero of these shifts is unsure by about that much, and those from the blank were mostly more negative than the measured ones.", "threshold_shift_of_all_cells_V": {"mean": -1.0, "standard_error": 0.08, "cells": 127, "mean_from_the_stack_with_no_layer": -0.579}, "r2SCAN": {"vacuum_step_hafnia_less_silica_eV": -1.571, "slab_gap_eV": 3.66, "highest_filled_state_shares": {"O": 0.94, "Si": 0.04, "Hf": 0.0, "Mg": 0.0, "Ca": 0.02}, "lowest_empty_state_shares": {"O": 0.4, "Si": 0.0, "Hf": 0.6, "Mg": 0.0, "Ca": 0.0}, "threshold_shift_V": 0.514, "largest_force_left_eV_per_angstrom": 0.064, "dopants": {"Ca": {"effective_coordination_number": 4.94, "oxygen_bond_angstrom": 2.326, "share_of_its_oxygens_on_Si": 0.5, "share_of_its_oxygens_on_Hf": 0.61}, "Mg": {"effective_coordination_number": 4.35, "oxygen_bond_angstrom": 2.034, "share_of_its_oxygens_on_Si": 0.57, "share_of_its_oxygens_on_Hf": 0.52}}, "Si_O_Si_bridges": 40, "oxygens_on_one_Si": 16, "O_O_bonds": 0}, "structure_from_the_learned_potentials": {"cell_angstrom": [10.5, 10.5, 29.0], "elements": "O Si O O Si O O O Si O O O Si Si O O Si O O Si Si Si O O O O O O O Si Si O O Si O Si Si O Si O O O O O O O Si O O Si O Si O Si O Si O O O Si O O O Si O O Si Si O O O O O O Hf O O Hf O Hf O Hf O O Hf O O O O O O Hf O O Hf Hf O O Hf O Hf O O O O O O Hf Hf Hf O Hf O Hf Hf O Hf O O O O Hf O O O Hf Hf O O Hf O O O Hf O O Hf O O O Hf O O O O O Mg Ca O Mg O O O Ca Mg Ca Ca Ca O O O O Ca Mg O Mg Mg O", "tags": "111010011110011110000000011011011100110100001000111110100110100100001011222122221211212122112121111122112111112221121122112212211222121112221221111111111111111111111111", "positions_angstrom": [[1.002, 9.072, 11.952], [0.159, 8.198, 15.354], [5.942, 6.133, 9.035], [5.727, 4.44, 7.235], [6.79, 6.637, 14.639], [9.86, 3.636, 5.835], [4.069, 10.345, 7.574], [7.451, 7.823, 10.309], [2.108, 4.18, 12.937], [6.904, 3.91, 9.636], [7.053, 8.036, 13.694], [3.89, 1.062, 5.231], [5.192, 7.603, 6.019], [5.993, 1.338, 10.853], [0.805, 5.028, 10.011], [3.192, 5.764, 9.054], [1.636, 6.16, 9.169], [2.062, 2.992, 5.584], [9.553, 6.292, 5.993], [6.739, 4.906, 8.392], [4.602, 10.347, 6.028], [10.162, 10.208, 6.461], [0.714, 2.523, 7.771], [4.682, 3.587, 5.147], [3.867, 2.398, 7.49], [8.673, 10.281, 12.868], [2.456, 3.338, 11.56], [0.279, 1.008, 5.664], [8.952, 2.463, 8.993], [8.403, 8.554, 9.319], [3.622, 2.554, 5.87], [1.384, 7.588, 9.947], [4.873, 2.476, 11.247], [8.24, 9.181, 13.96], [6.201, 0.14, 6.196], [4.479, 6.776, 8.863], [0.187, 8.099, 11.002], [0.363, 1.297, 10.27], [4.22, 1.172, 8.516], [3.133, 1.232, 9.738], [7.399, 4.626, 5.259], [4.439, 8.884, 5.321], [8.222, 4.952, 7.706], [5.248, 6.187, 5.225], [5.677, 1.124, 9.243], [1.017, 6.368, 7.701], [5.783, 4.693, 5.642], [9.318, 7.638, 8.329], [10.01, 6.699, 11.536], [10.351, 5.133, 11.304], [3.075, 0.8, 12.239], [3.31, 2.02, 11.22], [0.457, 4.538, 12.727], [8.778, 4.847, 6.16], [5.923, 0.054, 11.788], [7.301, 9.563, 6.699], [8.658, 9.953, 5.92], [2.988, 5.471, 13.208], [7.585, 5.338, 14.174], [10.303, 7.266, 7.085], [7.471, 2.008, 11.187], [10.142, 0.188, 8.015], [4.367, 7.405, 7.39], [8.17, 3.121, 10.221], [7.586, 9.566, 8.301], [0.325, 8.695, 6.431], [10.347, 1.604, 8.782], [0.586, 2.57, 6.156], [9.021, 4.157, 11.218], [6.732, 8.081, 6.296], [9.629, 9.122, 10.293], [4.309, 7.925, 10.007], [8.794, 9.404, 21.838], [5.294, 6.681, 22.038], [1.795, 8.155, 23.424], [9.08, 7.565, 18.936], [3.536, 1.759, 23.847], [0.041, 0.319, 22.317], [5.287, 4.152, 21.841], [0.041, 5.568, 22.324], [3.116, 1.896, 16.29], [5.296, 8.154, 23.428], [2.222, 2.243, 19.031], [5.177, 1.935, 14.167], [7.042, 0.317, 22.325], [3.466, 4.968, 19.992], [7.04, 1.757, 23.852], [8.748, 0.165, 18.127], [0.044, 9.45, 23.791], [1.792, 6.68, 22.036], [0.012, 5.376, 20.2], [8.77, 4.042, 19.791], [1.791, 1.431, 22.032], [3.774, 7.736, 16.728], [8.788, 2.904, 23.428], [3.379, 6.252, 17.918], [9.499, 8.203, 14.231], [7.145, 2.969, 19.698], [8.669, 9.433, 19.597], [6.995, 0.036, 20.239], [1.788, 2.903, 23.425], [7.047, 9.45, 23.801], [3.282, 5.122, 16.221], [1.596, 7.434, 18.611], [3.544, 7.011, 23.847], [6.744, 8.305, 18.932], [3.568, 0.08, 20.184], [5.249, 9.359, 19.731], [3.349, 1.203, 14.292], [1.554, 3.899, 19.76], [0.041, 1.756, 23.848], [3.542, 5.568, 22.322], [8.793, 6.681, 22.037], [3.611, 1.239, 18.064], [2.055, 9.104, 19.684], [8.791, 1.434, 22.035], [9.958, 1.087, 15.016], [1.469, 4.849, 17.972], [3.546, 9.453, 23.799], [0.045, 7.008, 23.852], [3.828, 7.969, 19.618], [10.477, 6.326, 18.172], [5.299, 9.402, 21.842], [5.292, 1.43, 22.038], [0.246, 2.33, 16.28], [8.795, 8.155, 23.425], [7.041, 5.566, 22.326], [10.278, 2.809, 19.621], [8.734, 5.085, 18.036], [3.541, 0.317, 22.322], [7.032, 4.199, 23.802], [1.798, 9.402, 21.838], [5.2, 6.476, 14.444], [5.288, 2.905, 23.427], [7.083, 5.506, 20.165], [0.134, 10.037, 20.059], [7.258, 6.555, 18.179], [8.783, 4.154, 21.844], [7.046, 7.007, 23.853], [1.789, 4.152, 21.842], [5.429, 4.182, 19.667], [0.034, 4.199, 23.798], [3.537, 4.202, 23.799], [5.202, 10.404, 17.956], [10.209, 7.031, 16.391], [7.05, 7.089, 16.22], [3.229, 6.671, 14.836], [5.92, 8.273, 11.609], [0.77, 1.04, 13.659], [10.452, 0.294, 11.952], [7.58, 10.166, 15.097], [8.523, 2.301, 14.209], [0.246, 9.74, 15.951], [2.78, 9.48, 10.642], [8.853, 4.058, 13.603], [4.718, 4.199, 14.592], [0.299, 1.072, 18.203], [5.587, 9.08, 16.044], [5.397, 5.635, 18.206], [3.755, 9.98, 15.067], [4.94, 2.71, 18.439], [1.666, 7.839, 14.941], [6.925, 1.38, 18.204], [2.419, 9.173, 16.235], [2.209, 10.137, 17.982], [7.024, 1.126, 13.593], [1.923, 3.523, 16.239], [2.408, 3.22, 14.212]]}, "structure_after_r2SCAN": {"cell_angstrom": [10.5, 10.5, 29.0], "elements": "O Si O O Si O O O Si O O O Si Si O O Si O O Si Si Si O O O O O O O Si Si O O Si O Si Si O Si O O O O O O O Si O O Si O Si O Si O Si O O O Si O O O Si O O Si Si O O O O O O Hf O O Hf O Hf O Hf O O Hf O O O O O O Hf O O Hf Hf O O Hf O Hf O O O O O O Hf Hf Hf O Hf O Hf Hf O Hf O O O O Hf O O O Hf Hf O O Hf O O O Hf O O Hf O O O Hf O O O O O Mg Ca O Mg O O O Ca Mg Ca Ca Ca O O O O Ca Mg O Mg Mg O", "tags": "111010011110011110000000011011011100110100001000111110100110100100001011222122221211212122112121111122112111112221121122112212211222121112221221111111111111111111111111", "positions_angstrom": [[0.979, 9.014, 11.95], [0.235, 8.033, 15.159], [5.941, 6.132, 9.036], [5.727, 4.44, 7.235], [6.801, 6.44, 14.412], [9.86, 3.636, 5.835], [4.069, 10.345, 7.574], [7.447, 7.802, 10.289], [2.099, 4.041, 12.835], [6.889, 3.9, 9.63], [7.114, 7.853, 13.539], [3.89, 1.062, 5.231], [5.192, 7.603, 6.019], [5.97, 1.314, 10.864], [0.799, 4.984, 9.981], [3.199, 5.751, 9.048], [1.638, 6.127, 9.161], [2.062, 2.992, 5.584], [9.553, 6.292, 5.993], [6.739, 4.906, 8.392], [4.602, 10.347, 6.028], [10.162, 10.208, 6.461], [0.714, 2.523, 7.771], [4.682, 3.587, 5.147], [3.867, 2.398, 7.49], [8.661, 10.142, 12.81], [2.374, 3.234, 11.435], [0.279, 1.008, 5.664], [8.928, 2.43, 8.964], [8.399, 8.547, 9.311], [3.622, 2.554, 5.87], [1.368, 7.543, 9.95], [4.822, 2.427, 11.26], [8.268, 9.006, 13.873], [6.201, 0.14, 6.196], [4.479, 6.776, 8.863], [0.167, 8.04, 11.001], [0.361, 1.291, 10.258], [4.22, 1.172, 8.516], [3.106, 1.175, 9.697], [7.399, 4.626, 5.259], [4.439, 8.884, 5.321], [8.222, 4.952, 7.706], [5.248, 6.187, 5.225], [5.67, 1.127, 9.252], [1.017, 6.368, 7.701], [5.783, 4.693, 5.642], [9.318, 7.638, 8.329], [9.987, 6.633, 11.51], [10.351, 5.075, 11.278], [3.069, 0.698, 12.174], [3.262, 1.935, 11.171], [0.454, 4.444, 12.69], [8.778, 4.847, 6.16], [5.942, 0.023, 11.793], [7.301, 9.563, 6.699], [8.658, 9.953, 5.92], [3.001, 5.325, 13.046], [7.447, 5.078, 13.889], [10.303, 7.266, 7.085], [7.448, 1.992, 11.172], [10.142, 0.188, 8.015], [4.367, 7.405, 7.39], [8.147, 3.086, 10.188], [7.586, 9.566, 8.301], [0.325, 8.695, 6.431], [10.347, 1.604, 8.782], [0.586, 2.57, 6.156], [9.025, 4.086, 11.191], [6.732, 8.081, 6.296], [9.629, 9.094, 10.295], [4.292, 7.924, 9.997], [8.91, 9.058, 21.601], [5.411, 6.335, 21.8], [1.912, 7.81, 23.186], [9.177, 7.252, 18.734], [3.653, 1.414, 23.61], [0.158, -0.027, 22.08], [5.404, 3.806, 21.603], [0.158, 5.222, 22.087], [3.094, 1.61, 16.158], [5.413, 7.809, 23.19], [2.342, 1.919, 18.92], [5.262, 1.824, 14.105], [7.159, -0.029, 22.087], [3.579, 4.669, 19.782], [7.157, 1.411, 23.615], [8.87, -0.13, 17.9], [0.161, 9.105, 23.553], [1.909, 6.335, 21.798], [0.115, 5.066, 19.967], [8.882, 3.732, 19.541], [1.908, 1.086, 21.794], [3.786, 7.497, 16.528], [8.905, 2.558, 23.191], [3.48, 5.984, 17.714], [9.521, 8.016, 14.1], [7.258, 2.669, 19.41], [8.787, 9.134, 19.358], [7.11, -0.283, 20.0], [1.905, 2.557, 23.187], [7.164, 9.105, 23.563], [3.404, 4.895, 16.001], [1.688, 7.109, 18.472], [3.661, 6.665, 23.61], [6.849, 8.03, 18.619], [3.697, -0.239, 19.954], [5.375, 9.053, 19.492], [3.482, 1.046, 14.2], [1.668, 3.609, 19.532], [0.158, 1.41, 23.611], [3.659, 5.222, 22.085], [8.91, 6.336, 21.799], [3.702, 0.95, 17.898], [2.17, 8.794, 19.461], [8.908, 1.088, 21.798], [9.98, 0.94, 14.89], [1.596, 4.566, 17.744], [3.663, 9.107, 23.561], [0.162, 6.663, 23.614], [3.957, 7.662, 19.371], [10.578, 6.033, 17.951], [5.416, 9.056, 21.605], [5.409, 1.084, 21.801], [0.3, 2.157, 16.153], [8.912, 7.809, 23.188], [7.158, 5.221, 22.088], [10.394, 2.519, 19.379], [8.852, 4.796, 17.788], [3.658, -0.028, 22.084], [7.149, 3.853, 23.564], [1.915, 9.056, 21.6], [5.204, 6.413, 14.232], [5.405, 2.559, 23.189], [7.199, 5.195, 19.925], [0.245, 9.735, 19.841], [7.364, 6.25, 17.951], [8.9, 3.808, 21.606], [7.163, 6.661, 23.615], [1.906, 3.806, 21.604], [5.537, 3.883, 19.425], [0.151, 3.853, 23.56], [3.654, 3.856, 23.561], [5.287, 10.119, 17.737], [10.358, 6.849, 16.211], [7.135, 6.781, 15.996], [3.256, 6.486, 14.674], [5.889, 8.231, 11.574], [0.688, 1.017, 13.475], [10.386, 0.213, 11.846], [7.574, 9.928, 15.037], [8.485, 2.126, 14.182], [0.324, 9.576, 15.742], [2.726, 9.427, 10.608], [8.811, 3.832, 13.436], [4.815, 4.104, 14.249], [0.422, 0.781, 17.99], [5.637, 8.758, 15.879], [5.499, 5.348, 17.985], [3.887, 9.765, 14.842], [5.034, 2.417, 18.212], [1.724, 7.688, 14.684], [7.036, 1.073, 17.913], [2.511, 8.98, 15.99], [2.303, 9.836, 17.774], [7.028, 0.935, 13.543], [2.003, 3.309, 16.054], [2.486, 3.047, 14.057]]}, "run_times": ["melt and quench of 2 cells with the learned potential PET-MAD, 64 runs (168 atoms): 3,122 to 6,261 s each on 4 vCPUs (AMD EPYC, Intel Xeon).", "r²SCAN relaxation, 127 runs (168 atoms): 114 to 1,164 s each on 16 vCPUs (AMD EPYC, Intel Xeon).", "HSE06 single point, 4 runs (168 atoms): 612 to 856 s each on 16 vCPUs (AMD EPYC, Intel Xeon)."]}